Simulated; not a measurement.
{"formula": "CeBr4", "space_group": "P2/c", "property": "electric field gradients and quadrupole couplings", "method": {"name": "r²SCAN+rVV10", "program": "dft", "known_error": "In our tests on 74 crystals, 83 quadrupole couplings of various elements lay typically 10% from the measured ones, and within 25% four times in five, though small ones can be far off."}, "notes": ["The gradients are for atoms at rest. Vzz is the tensor's principal value of largest size. A coupling is the size of eQVzz/h, for the isotope's tabulated quadrupole moment Q (Stone, IAEA, INDC(NDS)-0833, 2021). A site's number counts its element's sites in the structure's order.", "Spin–orbit coupling is left out, which can move the gradients at and beside Ce. In our tests it moved some heavy elements' by next to nothing, and Bi's in Bi₂Se₃ by over half.", "The remaining notes are on the crystal's structure and ground state.", "r²SCAN leaves the 4f electron of trivalent Ce at the Fermi level, which can make an insulator a metal. A partly filled 4f shell has several states in r²SCAN, and a calculation can end in one that is up to 0.1 eV per atom above the lowest.", "The gap of a halide in r²SCAN+rVV10 is typically 25 to 35% too narrow, by our tests."], "caution": "Some of these results are doubtful; see the notes after them.", "structure": {"cell": {"a": 6.864, "b": 7.798, "c": 7.017, "beta": 110.84}, "sites": [["Ce", "2e", 0, 0.1654, 0.25], ["Br", "4g", 0.2423, 0.1144, -0.001], ["Br", "4g", 0.264, 0.384, 0.5011]], "relaxed_in": "r²SCAN+rVV10", "starting_structure": "a calculated one from the Alexandria database"}, "values": {"sites": {"Ce": {"Vzz_1e21_V_per_m2": -5.99, "asymmetry": 0.84}, "Br1": {"Vzz_1e21_V_per_m2": -10.6, "asymmetry": 0.35, "Vzz_axis": "at 90° to its shortest bond (to Ce)", "isotope": "79Br", "quadrupole_coupling_size_MHz": 79.0, "highest_NQR_line_MHz": 40.3}, "Br2": {"Vzz_1e21_V_per_m2": 4.91, "asymmetry": 0.45, "Vzz_axis": "towards a neighbouring Ce", "isotope": "79Br", "quadrupole_coupling_size_MHz": 36.7, "highest_NQR_line_MHz": 18.9}}}, "ground_state": {"method": "r²SCAN+rVV10", "program": "dft", "energy_above_hull_meV_per_atom": 52, "magnetic_order": "none"}, "notes_on_the_results": {"notes": ["By Löwdin's projections, Br1's p orbital along the axis of Vzz holds 1.83 electrons, and the two across it 1.71 each on average; Br2's p orbital along the axis of Vzz holds 1.67 electrons, and the two across it 1.78 each on average. These counts move charge from anions to cations, so they compare only between sites with like neighbours, and to about 0.03 electron. In our tests an imbalance of under 0.2 electron followed the gradient poorly.", "Where the asymmetry is near 1, Vzz's sign and axis say little.", "The remaining notes are on the crystal's structure and ground state.", "The crystal lies 52 meV per atom above another structure of this formula, one built by analogy with a form of ThBr₄, in space group I4_1/a.", "Its Ce comes out tetravalent, with no moment, which is doubtful in a compound without N, O, F or Cl: in our tests Ce was trivalent in all 30 such compounds that had a gap and a measured structure, though most of their formulas ask for that. So the real crystal, if it exists, may have moments on Ce, and then a narrower gap or none, whatever the method's usual error."]}, "run_times": {"this_property": ["r²SCAN+rVV10 single point with electric field gradients (10 atoms, 120 k-points): 28 s on 16 vCPUs (Intel Xeon).", "r²SCAN+rVV10 single point (10 atoms, 120 k-points): 28 s on 16 vCPUs (Intel Xeon).", "Together these used 15 vCPU-minutes."]}}